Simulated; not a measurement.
{"formula": "YAgO2", "space_group": "P6_3/mmc", "property": "phonon spectrum", "method": {"name": "harmonic phonons by finite displacements in r²SCAN", "program": "The DFT code for the forces and phonopy 4.13 for the interpolation, with our own scripts for the force constants and sums", "known_error": "In our tests of r²SCAN on insulators without moments, the highest optical frequency at Γ, without any longitudinal shift, was typically 1.3% from the measured one (91 crystals) and the entropy at 298 K 1.2% (62), with nine in ten within about 6 and 4%, but one soft polar mode was 30% too low."}, "notes": ["The force constants are from frozen waves at 8 distinct wavevectors, on a superlattice that is at least 14 Å across.", "The LO–TO splitting is from Born charges and ε∞ found by perturbation theory with r²SCAN.", "The sums over the modes are given whether or not the crystal survives to each temperature, and leave out anharmonicity and thermal expansion.", "An instability between the calculated wavevectors could be missed, as could a weak one to a uniform strain.", "The Debye temperature is that of a Debye spectrum with the same mean frequency, and can lie far from the usual one, which rests on the sound waves.", "The dispersion's lines are in the reciprocal axes of the conventional cell, and run from Γ up to the wave that doubles the primitive cell. A point with * is interpolated, which is least sure for the lowest branches, and can make a real mode imaginary. At ζ = 0 the longitudinal modes have their shift for that direction.", "The remaining notes are on the crystal's structure and ground state.", "r²SCAN puts Cu's and Ag's filled d levels too high, so such a compound's gap is typically 0.8 to 1.5 eV too narrow, and can close."], "structure": {"cell": {"a": 3.504, "c": 12.408}, "sites": [["Ag", "2c", "1/3", "2/3", 0.25], ["Y", "2a", 0, 0, 0], ["O", "4f", "1/3", "2/3", 0.0841]], "relaxed_in": "r²SCAN", "starting_structure": "a calculated one from the Materials Project"}, "values": {"has_imaginary_modes": false, "highest_frequency_cm-1": 650, "optical_frequencies_at_gamma_cm-1": [29, 29, 68, 68, 89, 89, 164, 172, 231, 302, 302, 319, 319, 372, 372, 386, 386, 515, 609, 609, 650], "frequencies_at_zone_boundary_cm-1": {"A": [17, 17, 17, 17, 80, 80, 80, 80, 89, 89, 224, 224, 309, 309, 309, 309, 380, 380, 380, 380, 609, 609, 648, 648], "M": [35, 47, 61, 62, 79, 104, 147, 149, 151, 151, 286, 287, 337, 343, 345, 352, 361, 362, 455, 455, 512, 537, 545, 562], "L": [40, 40, 61, 61, 94, 94, 149, 149, 150, 150, 286, 286, 340, 340, 352, 352, 358, 358, 456, 456, 521, 521, 557, 557]}, "dispersion_cm-1": {"(ζ, 0, 0)": {"ζ = 0": [0, 0, 0, 29, 29, 68, 68, 89, 91, 164, 172, 231, 302, 302, 319, 372, 372, 386, 386, 481, 515, 609, 609, 650], "ζ = 1/8*": [19, 39, 54, 64, 65, 67, 97, 97, 123, 166, 169, 223, 306, 323, 355, 365, 369, 378, 383, 480, 519, 574, 600, 638], "ζ = 1/4": [44, 53, 56, 56, 65, 108, 120, 139, 145, 198, 201, 211, 316, 332, 349, 361, 362, 377, 421, 473, 527, 528, 578, 612], "ζ = 3/8*": [41, 50, 60, 63, 68, 118, 137, 142, 144, 170, 263, 265, 326, 342, 342, 354, 356, 370, 449, 461, 512, 537, 552, 581], "ζ = 1/2": [35, 47, 61, 62, 79, 104, 147, 149, 151, 151, 286, 287, 337, 343, 345, 352, 361, 362, 455, 455, 512, 537, 545, 562]}, "(ζ, ζ, 0)": {"ζ = 0": [0, 0, 0, 29, 29, 68, 68, 89, 91, 164, 172, 231, 302, 302, 319, 372, 372, 386, 386, 481, 515, 609, 609, 650], "ζ = 1/6*": [50, 51, 55, 58, 64, 132, 134, 140, 146, 190, 216, 221, 321, 338, 346, 356, 363, 378, 431, 470, 518, 530, 568, 601], "ζ = 1/4": [39, 51, 56, 59, 76, 104, 141, 153, 196, 196, 261, 262, 320, 337, 350, 361, 362, 376, 460, 469, 506, 532, 538, 564], "ζ = 1/3*": [37, 53, 53, 53, 85, 94, 141, 141, 245, 245, 245, 245, 314, 334, 359, 359, 371, 371, 475, 485, 506, 506, 542, 542], "ζ = 1/2": [35, 47, 61, 62, 79, 104, 147, 149, 151, 151, 286, 287, 337, 343, 345, 352, 361, 362, 455, 455, 512, 537, 545, 562]}, "(0, 0, ζ)": {"ζ = 0": [0, 0, 0, 29, 29, 68, 68, 89, 89, 164, 172, 245, 302, 302, 319, 319, 372, 372, 386, 386, 609, 609, 647, 650], "ζ = 1/8*": [4, 4, 23, 28, 28, 69, 69, 89, 89, 150, 185, 244, 302, 302, 318, 318, 373, 373, 385, 385, 609, 609, 647, 650], "ζ = 1/4*": [9, 9, 25, 25, 45, 72, 72, 87, 87, 131, 200, 240, 304, 304, 316, 316, 375, 375, 384, 384, 609, 609, 647, 649], "ζ = 3/8*": [13, 13, 21, 21, 68, 76, 76, 84, 84, 110, 213, 233, 306, 306, 312, 312, 377, 377, 382, 382, 609, 609, 648, 649], "ζ = 1/2": [17, 17, 17, 17, 80, 80, 80, 80, 89, 89, 224, 224, 309, 309, 309, 309, 380, 380, 380, 380, 609, 609, 648, 648]}}, "density_of_states": {"bin_width_cm-1": 40, "percent_of_modes": [2, 17, 7, 10, 5, 4, 4, 2, 15, 9, 1, 7, 4, 7, 4, 2, 0]}, "mean_frequency_cm-1": 279, "mean_frequency_by_element_cm-1": {"Ag": 101, "Y": 184, "O": 414}, "debye_temperature_of_the_mean_frequency_K": 534, "widest_gap_cm-1": 20, "branch_groups": [{"branches": 12, "range_cm-1": [0, 287], "kinetic_energy_percent": {"Ag": 48, "Y": 45}}, {"branches": 8, "range_cm-1": [302, 485], "kinetic_energy_percent": {"O": 93}}, {"branches": 4, "range_cm-1": [505, 650], "kinetic_energy_percent": {"O": 94}}], "zero_point_energy_meV_per_atom": 51.8, "vibrational_free_energy_meV_per_atom": {"50 K": 51, "100 K": 48, "200 K": 32, "298 K": 8, "600 K": -103, "1000 K": -308}, "vibrational_entropy_J_per_K_mol_atoms": {"50 K": 4.0, "100 K": 9.7, "200 K": 19.4, "298 K": 27.1, "600 K": 42.8, "1000 K": 55.1}, "isochoric_heat_capacity_J_per_K_mol_atoms": {"50 K": 5.9, "100 K": 10.7, "200 K": 17.5, "298 K": 20.7, "600 K": 23.7, "1000 K": 24.5}, "isochoric_specific_heat_at_298_K_J_per_g_K": 0.363, "mean_on_site_force_constant_N_per_m": {"Ag": 131, "Y": 224, "O": 175}, "rms_displacement_along_one_axis_at_298_K_Å": {"Ag": 0.136, "Y": 0.083, "O": 0.087}, "rms_displacement_along_one_axis_at_0_K_Å": {"Ag": 0.049, "Y": 0.037, "O": 0.055}, "rms_displacement_by_axis_at_298_K_Å": {"Ag": {"c": 0.078, "perpendicular to c": 0.157}, "Y": {"c": 0.106, "perpendicular to c": 0.068}, "O": {"c": 0.083, "perpendicular to c": 0.089}}}, "ground_state": {"method": "r²SCAN", "program": "dft", "energy_above_hull_meV_per_atom": 0, "magnetic_order": "none"}, "notes_on_the_results": {"notes": ["The optical frequencies at Γ are without the shift of the longitudinal modes, which takes none above the highest.", "The zone's boundary is listed only where a wave doubles the cell. The softest mode there has 49% of its kinetic energy on Y, 33% on Ag and 18% on O, and moves the atoms mostly perpendicular to c."]}, "run_times": {"this_property": ["r²SCAN single point, 7 runs (8 atoms, 256 k-points): 8 to 32 s each on 4 vCPUs (AMD EPYC), summing to 2.8 min.", "r²SCAN single point, 28 runs: from 12 s (16 atoms, 128 k-points) to 56 s (32 atoms, 64 k-points) on 16 vCPUs, summing to 13 min.", "r²SCAN DFPT permittivity and Born charges with their ground state (8 atoms, 98 k-points, further k-points of its own for the field's response): 18 s on 4 vCPUs (Intel Xeon Platinum 8488C).", "phonopy, phonon spectrum and thermal properties from given force constants (8 atoms): 2 s on 4 vCPUs (Intel Xeon).", "phonopy, phonon density of states from given force constants (8 atoms): 2 s on 4 vCPUs (Intel Xeon).", "phonopy, phonon dispersion from given force constants (8 atoms): 1 s on 4 vCPUs (Intel Xeon).", "Together these used 3.6 vCPU-hours."]}}